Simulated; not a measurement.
{"formula": "La12Al5Sn", "space_group": "Immm", "property": "magnetic ground state among collinear orders", "method": {"name": "r²SCAN", "program": "dft", "known_error": "On metals with no moment on V to Ni or in an f shell in our tests, it told rightly whether a magnet has a net moment or is an antiferromagnet in 4 of 7, gave moments to 7 of 18 that have no magnetic order, and made weak magnets' moments several times too large. Its competing phases and elements may have used any of our builds. Put on one zero, their energies agreed within 0.13 meV per atom in nine of ten, but about one magnetic run in fifty ended in another state."}, "notes": ["The moments are spins alone, and a site's is that within a sphere whose radius is about 0.4 of its atom's shortest bond.", "A label such as La1 counts that element's sites, in the structure's order.", "The values with spin–orbit coupling rest on a further run, with no atom moved and the spins started along c. All the others leave it out.", "The polarisation is averaged over about 0.1 eV."], "caution": "Some of these results are doubtful; see the notes after them.", "structure": {"cell": {"a": 10.253, "b": 10.289, "c": 11.209}, "sites": [["La", "8l", 0, 0.2884, 0.3221], ["La", "8m", 0.1985, 0, 0.2395], ["La", "8n", 0.1796, 0.2703, 0], ["Al", "2a", 0, 0, 0], ["Al", "4e", 0.3645, 0, 0], ["Al", "4j", 0.5, 0, 0.382], ["Sn", "2c", 0.5, 0.5, 0]], "relaxed_in": "r²SCAN", "starting_structure": "a calculated one from the Alexandria database"}, "values": {"magnetic_order": "ferromagnetic", "kind_of_order_is_decided_in_this_method": false, "net_moment_μB_per_formula_unit": 0.83, "magnetisation_T": 0.016, "site_moments_μB": {"La1": 0.05}, "spin_polarisation_at_fermi_level_percent": 18, "with_spin_orbit": {"net_spin_moment_μB_per_formula_unit": 0.86}, "without_it_on_the_same_k_points": {"net_spin_moment_μB_per_formula_unit": 0.85}, "list_of_orders": [{"order": "parallel spins", "energy_meV_per_magnetic_atom": 0}, {"order": "no moments", "energy_meV_per_magnetic_atom": 0.9}]}, "ground_state": {"method": "r²SCAN", "program": "dft", "energy_above_hull_meV_per_atom": 64}, "notes_on_the_results": {"notes": ["By their coarse meshes of k-points, the list's energies can be several meV off.", "The magnetic order is undecided, since the lowest states are too close to rank with confidence. One of them has no moments, and the values are for another. DFT often gives a metal weak moments that the real one lacks, so this one's may not be real.", "This is the lowest state found from seven collinear starts. The list's distances and energies, per magnetic atom, are from rougher runs with fewer k-points, on the structure relaxed from parallel spins. With the full k-points, and relaxed only where that promised a gain, the best other state lies 0.4 meV per magnetic atom higher. The atoms that count as magnetic here are 2/3 of the La."]}}